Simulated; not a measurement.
{"material": "amorphous SiO₂/largely crystalline HfO₂ with an oxide layer of 50% Nb and 50% Tl", "family": "dipole layers between amorphous silica and largely crystalline hafnia", "design": {"dopant": "Nb", "codopant": "Tl", "share": 50}, "added_cations_1e14_per_cm2": {"Nb": 3.63, "Tl": 3.63}, "method": "Learned potentials made this structure. NEP89 quenched the two films, and PET-MAD relaxed them, and then, with every mass set to 25 u, melted the middle of the stack at 5000 K, held it at 3200 K for 4.5 ps, cooled it to 1400 K in 9 ps and then to 100 K, and relaxed it. r²SCAN at 500 eV (PAW, Γ point, dipole correction) then relaxed it for up to 12 steps, towards 0.12 eV/Å. Atoms tagged 0 stayed where the potentials put them, and those tagged 2 moved as one body. The undoped stacks' and crystalline oxides' values were calculated beforehand in the DFT code, with the same PAW files. A threshold shift is the vacuum step of a blank, which is the same stack with a layer of HfO₂, less this stack's.", "check_against_measurements": "This method missed its check: for six elements, differences between mean shifts were 0.32 V off, where 0.25 was allowed and predicting no change gives 0.44. That supports a large change's direction, and not its size. The other quantities are unchecked. No measured shift was compared for Nb. No measured shift was compared for Tl.", "limits": "There is no silicon channel, gate metal or fixed charge, and the layer was put at the interface by hand. The potentials have no explicit long-range electrostatics. PET-MAD's energies favour large dipoles more than r²SCAN's do, so it probably exaggerates differences between layers. The slab's free faces can set its gap. The melt's height is fixed by an assumed volume for each oxide, which the added thickness mostly repeats.", "note": "This is one small glass. Its step scatters from glass to glass by 0.6 to 1.2 V, depending on the layer, so only the mean of many is a prediction. A state's shares are as the DFT code divides it among the atoms, and another division would give other shares.", "zero_of_the_shifts": "The blank only adds HfO₂ to HfO₂, which should shift nothing, yet its vacuum step lies 0.26 ± 0.05 V from that of the stack with no layer, for an unknown cause. So the zero of these shifts is unsure by about that much, and those from the blank were mostly more negative than the measured ones.", "threshold_shift_of_all_cells_V": {"mean": -0.577, "standard_error": 0.077, "cells": 125, "mean_from_the_stack_with_no_layer": -0.313}, "r2SCAN": {"vacuum_step_hafnia_less_silica_eV": -0.262, "slab_gap_eV": 3.073, "highest_filled_state_shares": {"Si": 0.0, "O": 0.7, "Hf": 0.03, "Nb": 0.01, "Tl": 0.26}, "lowest_empty_state_shares": {"Si": 0.0, "O": 0.32, "Hf": 0.07, "Nb": 0.6, "Tl": 0.01}, "threshold_shift_V": -1.521, "largest_force_left_eV_per_angstrom": 0.225, "dopants": {"Nb": {"effective_coordination_number": 4.96, "oxygen_bond_angstrom": 1.955, "share_of_its_oxygens_on_Si": 0.0, "share_of_its_oxygens_on_Hf": 0.84}, "Tl": {"effective_coordination_number": 3.77, "oxygen_bond_angstrom": 2.679, "share_of_its_oxygens_on_Si": 0.08, "share_of_its_oxygens_on_Hf": 0.77}}, "Si_O_Si_bridges": 47, "oxygens_on_one_Si": 2, "O_O_bonds": 0}, "structure_from_the_learned_potentials": {"cell_angstrom": [10.5, 10.5, 30.0], "elements": "Si Si Si O O Si O Si O O O O O Si O Si O Si O O O Si O O Si O O O O O Si Si Si O Si Si O Si O O O O Si O Si O O O O O Si Si O O O Si Si O O O Si O O Si O O O O O O O O O O Hf O Hf Hf Hf O O Hf O O O O O O Hf Hf O Hf Hf O O Hf Hf O O Hf Hf Hf O O O Hf O Hf O Hf Hf O O O O O Hf O O Hf O O O O O O O O O O Hf O O O O O Hf O O Hf O O O Hf Nb Nb O O O Tl Tl Tl O Nb O O O O O Nb O O O Tl", "tags": "01111111100001010101110111110010001100111110011111000000000100001001011121112222112112211221212212122121211122121112112211112121121122212122222111111111111111111111", "positions_angstrom": [[6.223, 4.49, 6.783], [6.144, 4.295, 9.855], [8.395, 2.461, 10.713], [4.102, 3.119, 12.468], [6.336, 7.322, 13.121], [1.154, 5.766, 10.918], [0.929, 5.047, 9.496], [9.33, 7.442, 11.889], [8.043, 7.634, 10.928], [4.187, 0.811, 6.132], [7.568, 8.087, 6.234], [6.368, 3.982, 8.311], [7.666, 4.291, 6.035], [4.926, 7.304, 12.383], [9.73, 7.758, 7.715], [4.52, 1.568, 12.214], [4.166, 2.169, 8.326], [7.282, 0.44, 12.41], [9.373, 4.705, 7.969], [8.484, 1.553, 12.095], [3.563, 0.649, 13.096], [2.91, 9.666, 13.05], [4.89, 8.663, 6.587], [10.227, 6.074, 11.676], [7.406, 8.185, 13.977], [6.889, 5.67, 10.115], [8.848, 7.572, 13.438], [6.973, 10.24, 10.982], [3.679, 10.112, 8.426], [10.27, 10.38, 7.443], [7.47, 0.108, 9.476], [9.988, 9.17, 8.457], [6.169, 7.696, 7.043], [6.127, 0.39, 8.608], [6.69, 7.252, 10.128], [3.786, 4.527, 11.73], [9.416, 6.224, 5.686], [9.2, 7.764, 6.18], [9.66, 3.399, 10.356], [0.7, 7.884, 16.06], [3.978, 8.448, 12.942], [10.31, 8.656, 11.441], [1.248, 8.69, 10.672], [8.571, 9.499, 9.134], [10.389, 3.931, 8.982], [5.276, 7.606, 10.839], [8.308, 1.484, 9.444], [6.962, 3.246, 10.808], [1.9, 7.196, 10.721], [7.492, 9.789, 13.522], [9.216, 4.729, 6.339], [3.746, 9.859, 6.806], [6.428, 7.874, 8.666], [5.076, 3.48, 6.177], [2.205, 9.547, 6.265], [0.645, 10.102, 6.109], [0.906, 2.618, 6.44], [0.977, 9.071, 9.077], [0.717, 1.18, 5.638], [4.584, 4.42, 10.311], [3.995, 2.358, 6.706], [5.842, 6.102, 6.745], [2.51, 2.918, 6.314], [4.596, 0.791, 9.089], [4.438, 1.088, 10.661], [0.59, 2.769, 8.06], [10.373, 3.712, 5.763], [2.127, 9.674, 11.597], [10.183, 8.895, 5.414], [8.26, 6.439, 17.253], [6.02, 1.375, 12.784], [4.38, 5.776, 12.589], [9.793, 4.733, 22.764], [2.755, 8.684, 18.709], [8.229, 4.861, 18.908], [4.562, 3.459, 20.672], [1.044, 0.598, 23.056], [6.293, 8.506, 24.153], [2.789, 3.26, 24.156], [6.293, 9.98, 22.764], [4.525, 0.857, 20.911], [9.757, 2.175, 20.427], [6.293, 2.008, 22.571], [1.006, 0.883, 20.873], [0.721, 5.509, 17.277], [4.541, 1.963, 24.529], [1.043, 1.968, 24.529], [4.561, 8.617, 20.617], [6.248, 2.024, 20.46], [9.793, 3.262, 24.156], [2.794, 9.983, 22.77], [9.834, 7.556, 20.532], [6.29, 3.258, 24.155], [1.072, 3.353, 20.745], [1.043, 7.216, 24.529], [9.796, 8.511, 24.158], [2.677, 8.956, 16.399], [2.793, 2.01, 22.57], [6.312, 0.38, 19.107], [4.543, 0.596, 23.055], [4.541, 5.844, 23.049], [1.155, 10.064, 19.174], [6.296, 7.256, 22.567], [2.876, 5.989, 19.043], [8.039, 1.963, 24.527], [4.468, 9.976, 19.032], [6.322, 5.792, 19.038], [2.818, 2.238, 20.491], [8.044, 7.213, 24.522], [1.042, 5.849, 23.053], [6.305, 7.378, 20.393], [1.039, 4.41, 24.582], [8.048, 0.958, 20.947], [9.775, 0.562, 19.038], [4.822, 5.152, 17.283], [4.542, 4.404, 24.577], [1.076, 4.767, 19.271], [1.105, 6.112, 20.912], [9.799, 2.012, 22.572], [2.794, 8.508, 24.156], [7.836, 1.117, 17.22], [5.881, 8.307, 18.471], [5.819, 2.563, 15.425], [9.92, 3.534, 18.883], [8.041, 4.406, 24.578], [7.797, 3.368, 20.221], [9.795, 9.983, 22.769], [8.046, 6.217, 20.926], [4.583, 6.09, 20.836], [6.292, 4.73, 22.764], [2.813, 7.487, 20.458], [2.834, 0.798, 19.081], [4.544, 7.211, 24.522], [2.792, 7.26, 22.569], [9.804, 7.262, 22.57], [1.312, 10.322, 17.144], [8.042, 5.845, 23.051], [1.117, 8.684, 20.792], [2.79, 4.732, 22.767], [8.043, 0.594, 23.056], [4.545, 9.653, 24.58], [8.042, 9.655, 24.581], [1.045, 9.658, 24.586], [5.956, 6.987, 17.004], [4.413, 4.764, 19.136], [10.102, 7.04, 17.278], [4.136, 7.504, 16.264], [5.522, 2.851, 18.558], [8.081, 8.674, 20.089], [9.986, 10.484, 15.527], [2.785, 5.38, 15.691], [6.806, 4.134, 13.94], [4.144, 10.204, 17.007], [8.12, 10.138, 18.659], [10.48, 8.327, 18.67], [7.706, 3.974, 17.123], [2.794, 3.566, 18.82], [2.187, 4.77, 11.688], [9.845, 6.042, 19.209], [6.628, 2.503, 17.04], [6.959, 7.908, 15.468], [8.554, 9.133, 17.28], [2.217, 9.496, 14.47], [2.918, 1.838, 16.508]]}, "structure_after_r2SCAN": {"cell_angstrom": [10.5, 10.5, 30.0], "elements": "Si Si Si O O Si O Si O O O O O Si O Si O Si O O O Si O O Si O O O O O Si Si Si O Si Si O Si O O O O Si O Si O O O O O Si Si O O O Si Si O O O Si O O Si O O O O O O O O O O Hf O Hf Hf Hf O O Hf O O O O O O Hf Hf O Hf Hf O O Hf Hf O O Hf Hf Hf O O O Hf O Hf O Hf Hf O O O O O Hf O O Hf O O O O O O O O O O Hf O O O O O Hf O O Hf O O O Hf Nb Nb O O O Tl Tl Tl O Nb O O O O O Nb O O O Tl", "tags": "01111111100001010101110111110010001100111110011111000000000100001001011121112222112112211221212212122121211122121112112211112121121122212122222111111111111111111111", "positions_angstrom": [[6.223, 4.49, 6.783], [6.127, 4.28, 9.859], [8.407, 2.477, 10.69], [4.04, 3.073, 12.477], [6.308, 7.423, 13.169], [1.176, 5.77, 10.908], [0.946, 5.038, 9.489], [9.334, 7.44, 11.862], [8.039, 7.618, 10.913], [4.187, 0.811, 6.132], [7.568, 8.087, 6.234], [6.368, 3.982, 8.311], [7.666, 4.291, 6.035], [4.923, 7.283, 12.394], [9.73, 7.758, 7.715], [4.581, 1.566, 12.212], [4.166, 2.169, 8.326], [7.33, 0.512, 12.393], [9.373, 4.705, 7.969], [8.549, 1.58, 12.059], [3.732, 0.53, 13.058], [2.932, 9.635, 13.05], [4.89, 8.663, 6.587], [10.246, 6.081, 11.66], [7.443, 8.277, 13.944], [6.824, 5.675, 10.129], [8.849, 7.594, 13.405], [6.996, 10.29, 10.978], [3.679, 10.112, 8.426], [10.27, 10.38, 7.443], [7.481, 0.13, 9.467], [9.988, 9.17, 8.457], [6.169, 7.696, 7.043], [6.127, 0.39, 8.608], [6.672, 7.257, 10.134], [3.804, 4.491, 11.739], [9.416, 6.224, 5.686], [9.2, 7.764, 6.18], [9.669, 3.418, 10.349], [0.81, 8.012, 16.013], [3.826, 8.285, 12.947], [10.301, 8.656, 11.398], [1.256, 8.694, 10.668], [8.571, 9.499, 9.134], [10.389, 3.931, 8.982], [5.281, 7.654, 10.864], [8.326, 1.503, 9.411], [6.971, 3.241, 10.779], [1.905, 7.202, 10.686], [7.558, 9.859, 13.487], [9.216, 4.729, 6.339], [3.746, 9.859, 6.806], [6.428, 7.874, 8.666], [5.076, 3.48, 6.177], [2.205, 9.547, 6.265], [0.645, 10.102, 6.109], [0.906, 2.618, 6.44], [0.977, 9.071, 9.077], [0.717, 1.18, 5.638], [4.564, 4.353, 10.301], [3.995, 2.358, 6.706], [5.842, 6.102, 6.745], [2.51, 2.918, 6.314], [4.596, 0.791, 9.089], [4.472, 1.11, 10.65], [0.59, 2.769, 8.06], [10.373, 3.712, 5.763], [2.114, 9.677, 11.614], [10.183, 8.895, 5.414], [8.395, 6.362, 16.986], [6.088, 1.463, 12.775], [4.484, 5.72, 12.557], [9.901, 5.06, 22.727], [2.912, 8.995, 18.676], [8.334, 4.854, 18.537], [4.64, 3.753, 20.67], [1.152, 0.926, 23.02], [6.401, 8.834, 24.117], [2.897, 3.587, 24.119], [6.401, 10.308, 22.728], [4.678, 1.139, 20.83], [9.821, 2.378, 20.359], [6.401, 2.335, 22.534], [1.041, 1.164, 20.8], [0.847, 5.678, 17.227], [4.649, 2.291, 24.492], [1.151, 2.296, 24.492], [4.702, 8.889, 20.53], [6.368, 2.394, 20.434], [9.901, 3.589, 24.119], [2.902, 10.31, 22.733], [9.936, 7.712, 20.476], [6.398, 3.586, 24.119], [1.146, 3.633, 20.687], [1.151, 7.544, 24.493], [9.904, 8.838, 24.121], [2.861, 9.259, 16.464], [2.901, 2.338, 22.534], [6.423, 0.883, 18.865], [4.651, 0.924, 23.019], [4.649, 6.172, 23.012], [1.209, 10.3, 19.148], [6.404, 7.584, 22.53], [2.966, 6.261, 19.012], [8.147, 2.291, 24.49], [4.586, 10.321, 19.062], [6.54, 6.125, 18.962], [2.893, 2.545, 20.447], [8.152, 7.541, 24.486], [1.15, 6.177, 23.016], [6.506, 7.66, 20.374], [1.147, 4.738, 24.546], [8.113, 1.278, 20.931], [9.745, 0.668, 18.96], [4.96, 5.466, 17.263], [4.649, 4.732, 24.54], [1.155, 5.022, 19.212], [1.168, 6.395, 20.838], [9.907, 2.34, 22.536], [2.902, 8.836, 24.119], [7.821, 0.864, 16.843], [6.214, 8.75, 18.415], [5.601, 2.503, 15.607], [10.057, 3.646, 18.737], [8.149, 4.733, 24.542], [7.943, 3.675, 20.138], [9.903, 10.31, 22.732], [8.164, 6.6, 20.987], [4.737, 6.368, 20.754], [6.4, 5.058, 22.727], [2.917, 7.776, 20.405], [2.891, 1.064, 19.078], [4.652, 7.539, 24.486], [2.9, 7.587, 22.532], [9.912, 7.59, 22.533], [1.372, 10.518, 17.114], [8.15, 6.172, 23.015], [1.246, 8.97, 20.756], [2.898, 5.06, 22.73], [8.151, 0.922, 23.019], [4.653, 9.981, 24.544], [8.15, 9.982, 24.545], [1.153, 9.986, 24.549], [6.1, 7.27, 17.032], [4.549, 5.057, 19.117], [10.193, 7.209, 17.21], [4.314, 7.827, 16.344], [5.68, 3.255, 18.57], [8.246, 8.945, 20.024], [10.215, 10.49, 15.301], [2.857, 5.758, 15.654], [6.81, 4.403, 14.546], [4.258, 10.573, 17.01], [8.167, 10.173, 18.406], [10.737, 8.388, 18.647], [7.793, 3.68, 16.938], [2.916, 3.844, 18.782], [2.214, 4.8, 11.696], [9.804, 6.161, 19.126], [6.566, 2.267, 17.093], [7.062, 8.088, 15.458], [8.825, 9.023, 17.217], [2.285, 9.609, 14.5], [2.833, 2.18, 16.48]]}, "run_times": ["melt and quench of 2 cells with the learned potential PET-MAD, 64 runs (164 atoms): 2,164 to 11,485 s each on 4 vCPUs (AMD EPYC, Intel Xeon).", "r²SCAN relaxation, 126 runs (164 atoms): 118 to 1,470 s each on 16 vCPUs (AMD EPYC, Intel Xeon).", "HSE06 single point, 4 runs (164 atoms): 446 to 1,003 s each on 16 vCPUs (AMD EPYC, Intel Xeon)."]}